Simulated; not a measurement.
{"formula": "YRh3Si2", "space_group": "Imma", "property": "phonon-limited electrical resistivity", "method": {"name": "Harmonic phonons and their coupling to the electrons by linear response in r²SCAN, without spin–orbit coupling, and then the Boltzmann equation, whose result our own script scales to the converged plasma energy", "program": "dft", "known_error": "In our tests it gave 0.35 to 1.6 times the measured resistivities of 37 compounds, and typically 0.85 times."}, "notes": ["The mesh of phonons stands for a supercell 11 Å wide. The electrons' smearing of 0.4 eV, with which the phonons were calculated, can hide a weak charge-density wave. For the sums over the Fermi surface, the phonons and their coupling were interpolated onto a much denser mesh.", "The resistivity that is given without an axis is the inverse of the conductivity's mean over directions, the mean free path is a mean too, and the plasma energy a root mean square.", "In our tests on 20 superconductors, λ in r²SCAN was typically 1.5 times the value inferred from experiment."], "caution": "Some of these results are doubtful; see the notes after them.", "structure": {"cell": {"a": 7.133, "b": 9.571, "c": 5.522}, "sites": [["Y", "4e", 0, 0.25, 0.7081], ["Rh", "4c", 0.25, 0.25, 0.25], ["Rh", "8f", 0.2848, 0, 0], ["Si", "8h", 0, 0.078, 0.1954]], "relaxed_in": "r²SCAN", "starting_structure": "a calculated one from the Materials Project"}, "values": {"resistivity_300K_microohm_cm": 23, "resistivity_by_axis_300K_microohm_cm": {"a": 12, "b": 44, "c": 45}, "resistivity_rise_300K_percent_per_K": 0.37, "resistivity_77K_microohm_cm": 3.9, "resistivity_of_8nm_wire_along_best_of_three_axes_300K_microohm_cm": 26, "current_weighted_mean_free_path_300K_nm": 17, "drude_lifetime_300K_fs": 28, "electronic_thermal_conductivity_by_wiedemann_franz_300K_W_per_m_K": 32, "plasma_energy_eV": 2.7, "plasma_energy_by_axis_eV": {"a": 3.9, "b": 1.9, "c": 1.9}, "root_mean_square_fermi_speed_1e6_m_per_s": 0.54, "states_of_both_spins_at_fermi_level_per_eV_per_atom": 0.15, "electron_phonon_coupling_lambda": 0.16, "transport_electron_phonon_coupling": 0.16, "phonon_energy_below_which_half_of_the_transport_coupling_lies_meV": 14, "phonon_energy_below_which_half_of_the_resistivity_at_77K_lies_meV": 9.6}, "ground_state": {"method": "r²SCAN", "program": "dft", "energy_above_hull_meV_per_atom": 0, "magnetic_order": "none"}, "notes_on_the_results": {"notes": ["In μΩ cm, the resistivity is 1207 times the transport coupling, λ_tr, over the square of the plasma energy in eV, times 0.94 for how fully 300 K excites the phonons, and times 0.96 for the rest: the current favours the states that scatter least, and the bands change within kT of the Fermi level. The rise with temperature and the value at 77 K are by Ziman's formula, which at 77 K lay 10 to 80% above the full Boltzmann equation in our tests.", "The wire is a square one along a, the best of three directions at right angles, whose walls scatter every electron diffusely. Wires in other directions may differ: in our two tests on cubic metals, they gave up to 7% more in NiAl, and about twice as much in ReO₃.", "The mean free path isn't scaled to the converged plasma energy, and its convergence with the mesh for the Fermi surface wasn't checked. With an eighth of the points on the mesh for the Fermi surface, the resistivity comes out within 1%, and the wire's differs by 1%. The full mesh's density of states is within 3% of the converged one. The phonons' own mesh wasn't refined.", "The remaining notes are on the crystal's structure and ground state.", "Learned potentials relaxed some other structures of this formula and put them higher, and DFT didn't calculate them, so one may still be lower."]}, "run_times": {"this_property": ["r²SCAN single point (12 atoms, 48 k-points): 8 s on 4 vCPUs (AMD EPYC).", "r²SCAN single point (12 atoms, 576 k-points): 9 s on 16 vCPUs (AMD EPYC).", "r²SCAN relaxation (12 atoms, 192 k-points, 2 steps): 8 s on 16 vCPUs (AMD EPYC).", "r²SCAN DFPT electron–phonon coupling with its ground state, Boltzmann resistivity and Eliashberg equations (12 atoms, 6×6×6 k-mesh, 2×2×2 q-mesh, 16×16×16 fine k- and q-mesh): 15 min on 60 vCPUs (AMD EPYC).", "Together these used 15 vCPU-hours."]}}